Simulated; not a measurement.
{"formula": "SrVO2(PO4)", "space_group": "P2_1/c", "property": "effective masses", "method": {"name": "r²SCAN without spin–orbit coupling or phonons, as the bare bands' conductivity masses, averaged over each edge's carriers at 300 K", "program": "The DFT code and BoltzTraP2 26.3.1"}, "notes": ["A carrier's mass is the harmonic mean over directions.", "The distance to the next band is the least at one k-point, among the states within 0.1 eV of the edge.", "A density-of-states mass gives the effective density of states at 300 K, and can lie under the conductivity mass where a band isn't parabolic.", "Coordinates of k are in the reciprocal axes of the conventional cell.", "The remaining notes are on the crystal's structure and ground state.", "In our tests on thirteen oxides of pentavalent V, the gap in r²SCAN was from 13% narrower than the measured one to 30% wider, and more often wider."], "caution": "Some of these results are doubtful; see the notes after them.", "structure": {"cell": {"a": 5.49, "b": 9.8, "c": 8.494, "beta": 91.06}, "sites": [["Sr", "4e", 0.1467, 0.1875, 0.4249], ["V", "4e", 0.3379, 0.59, 0.4117], ["P", "4e", 0.3363, 0.608, 0.7852], ["O", "4e", 0.0817, 0.635, 0.3295], ["O", "4e", 0.1184, 0.578, 0.885], ["O", "4e", 0.2571, 0.6618, 0.6183], ["O", "4e", 0.3105, 0.0734, 0.9673], ["O", "4e", 0.4741, 0.031, 0.2702], ["O", "4e", 0.4924, 0.2169, 0.6411]], "relaxed_in": "r²SCAN", "starting_structure": "a measured one from the Crystallography Open Database"}, "values": {"electron_mass_mₑ": 13, "electron_masses_by_direction_mₑ": {"along b": 9.8, "at 41° from a": 11, "at 41° from the normal to the ab plane": 22}, "electron_density_of_states_mass_mₑ": 10, "effective_density_of_conduction_states_at_300_K_per_cm3": 8.1e+20, "conduction_bottom_at": "zone-boundary point k = (0.5, 0, 0)", "distance_to_the_next_conduction_band_eV": 0.0, "hole_mass_mₑ": 4.9, "hole_masses_by_direction_mₑ": {"at 39° from c": 2.9, "at 39° from the normal to the bc plane": 6.5, "along b": 8.9}, "hole_density_of_states_mass_mₑ": 4.7, "effective_density_of_valence_states_at_300_K_per_cm3": 2.5e+20, "valence_top_at": "Γ", "distance_to_the_next_valence_band_eV": 0.0}, "ground_state": {"method": "r²SCAN", "program": "dft", "energy_above_hull_meV_per_atom": 0, "magnetic_order": "none"}, "notes_on_the_results": {"on_the_method": {"known_error": "We have no test on bands as narrow as its electrons' and holes', whose masses depend strongly on the functional, and whose real carriers often hop as small polarons."}}, "run_times": {"this_property": ["r²SCAN single point with band energies, 5 runs (36 atoms, 24 k-points): from 18 s (bands at 42 k-points) to 82 s (bands at 320 k-points) on 16 vCPUs (AMD EPYC), summing to 5.1 min.", "BoltzTraP2, band interpolation and Boltzmann transport (36 atoms, 12 bands, 439 irreducible k-points): 10 s on 4 vCPUs (AMD EPYC).", "Together these used 83 vCPU-minutes."]}}